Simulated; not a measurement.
{"formula": "CaZrS3", "space_group": "Pnma", "property": "Seebeck coefficient against doping and temperature", "of": {"carriers": "holes"}, "method": {"name": "Boltzmann equation at a constant relaxation time, on r²SCAN's bands with spin–orbit coupling", "program": "The DFT code and BoltzTraP2 26.3.1", "known_error": "In our only tests with gaps over 1 eV in r²SCAN, on three oxides and TiCoSb, whose gaps reach 2.2 eV, it fell short of all 14 measured coefficients, typically by a third. Our checks add no k-points between the lines that a note describes, so a value can occasionally be off by several times what they show, above all where many bands cross near an edge, as in a supercell."}, "notes": ["Each mass is that of one parabolic band with as many holes and the same conductivity or Seebeck coefficient.", "The values without an axis are for grains of all orientations side by side.", "While one sign of carrier conducts, the coefficient depends on how the relaxation time changes with energy, and not on its length. The second set of values has scattering in proportion to the density of states, which in doped crystals missed measurements by more, nearly always falling short, and sometimes had the wrong sign.", "Doping only moves the Fermi level in the static crystal's bands, which is crude at 10²¹ per cm³. Phonon drag and polarons are left out, and whether the crystal can be so doped or so heated isn't calculated.", "The remaining notes are on the crystal's structure and ground state.", "The gap in r²SCAN is typically 20 to 30% too narrow, by our tests."], "structure": {"cell": {"a": 7.056, "b": 9.623, "c": 6.556}, "sites": [["Ca", "4c", 0.0921, 0.25, 0.4671], ["Zr", "4a", 0, 0, 0], ["S", "4c", 0.4648, 0.25, 0.6253], ["S", "8d", 0.1904, 0.5635, 0.683]], "relaxed_in": "r²SCAN", "starting_structure": "a calculated one from the Materials Project"}, "values": {"net_doping_per_cm3": [1e+18, 1e+19, 1e+20, 1e+21], "seebeck_coefficient_microvolt_per_K": {"300 K": [424, 236, 103, 61], "600 K": [566, 372, 205, 106], "900 K": [669, 472, 287, 145]}, "seebeck_coefficient_with_scattering_by_density_of_states_microvolt_per_K": {"300 K": [354, 166, 28, -6], "600 K": [459, 264, 90, -5], "900 K": [540, 343, 156, 19]}, "seebeck_coefficient_by_axis_microvolt_per_K": {"a": {"300 K": [429, 243, 128, 80], "600 K": [611, 418, 254, 135], "900 K": [720, 523, 336, 175]}, "b": {"300 K": [423, 233, 93, 49], "600 K": [549, 354, 184, 87], "900 K": [644, 447, 262, 126]}, "c": {"300 K": [427, 239, 114, 65], "600 K": [580, 386, 220, 110], "900 K": [681, 484, 298, 148]}}, "conductivity_over_relaxation_time_1e18_per_ohm_m_s": {"300 K": [0.054, 0.53, 4.2, 26], "600 K": [0.04, 0.39, 3.5, 23], "900 K": [0.028, 0.28, 2.6, 19]}, "conductivity_over_relaxation_time_by_axis_1e18_per_ohm_m_s": {"a": {"300 K": [0.022, 0.21, 1.9, 21], "600 K": [0.02, 0.2, 1.9, 18], "900 K": [0.018, 0.18, 1.7, 16]}, "b": {"300 K": [0.11, 1.0, 7.9, 37], "600 K": [0.073, 0.72, 6.0, 32], "900 K": [0.046, 0.46, 4.2, 26]}, "c": {"300 K": [0.035, 0.34, 2.8, 21], "600 K": [0.027, 0.27, 2.5, 18], "900 K": [0.021, 0.2, 1.9, 15]}}, "undoped_seebeck_coefficient_microvolt_per_K": {"900 K": -231}, "undoped_seebeck_coefficient_with_scattering_by_density_of_states_microvolt_per_K": {"900 K": 321}, "undoped_seebeck_coefficient_by_axis_microvolt_per_K": {"a": {"900 K": -553}, "b": {"900 K": 98}, "c": {"900 K": -318}}, "undoped_conductivity_over_relaxation_time_1e18_per_ohm_m_s": {"900 K": 0.00073}, "undoped_conductivity_over_relaxation_time_by_axis_1e18_per_ohm_m_s": {"a": {"900 K": 0.00073}, "b": {"900 K": 0.00087}, "c": {"900 K": 0.00059}}, "undoped_carriers_of_each_sign_per_cm3": {"900 K": 1e+16}, "fermi_level_below_the_valence_band_top_eV": {"300 K": [-0.06, 0.01, 0.11, 0.28], "600 K": [-0.2, -0.08, 0.06, 0.25], "900 K": [-0.38, -0.2, -0.01, 0.21]}, "conductivity_mass_in_electron_masses": {"300 K": [0.52, 0.54, 0.67, 1.1], "600 K": [0.7, 0.71, 0.81, 1.2], "900 K": [1.0, 1.0, 1.1, 1.5]}, "seebeck_mass_in_electron_masses": {"300 K": [0.58, 0.6, 0.8, 2.1], "600 K": [0.88, 0.9, 1.1, 1.9], "900 K": [1.3, 1.3, 1.4, 1.9]}, "highest_power_factor_over_relaxation_time_1e10_W_per_m_K2_s": {"300 K": 9.9, "600 K": 26, "900 K": 40}, "doping_at_that_power_factor_per_cm3": {"300 K": 1e+21, "600 K": 1e+21, "900 K": 1e+21}, "seebeck_coefficient_at_that_power_factor_microvolt_per_K": {"300 K": 61, "600 K": 106, "900 K": 145}, "with_a_coefficient_of_at_least_100_microvolt_per_K": {"highest_power_factor_over_relaxation_time_1e10_W_per_m_K2_s": {"300 K": 4.5}, "doping_at_that_power_factor_per_cm3": {"300 K": 1e+20}, "seebeck_coefficient_at_that_power_factor_microvolt_per_K": {"300 K": 100}}, "gap_of_these_bands_eV": 1.53}, "ground_state": {"method": "r²SCAN", "program": "dft", "energy_above_hull_meV_per_atom": 29, "magnetic_order": "none"}, "notes_on_the_results": {"notes": ["The bands have a gap of 1.53 eV, against a gap of 1.55 eV without spin–orbit coupling.", "Within 0.3 eV of their top, the valence bands have maxima at Γ (one valley), at Γ (one valley, 0.12 eV lower), at Γ (one valley, 0.21 eV lower) and at the zone-boundary point k = (0.5, 0, 0.5) (one valley, 0.27 eV lower). Here k is in the reciprocal axes of the conventional cell. Valleys with a barrier of under 15 meV between them count as one. Where two bands cross, the interpolation can make the crossing look like a valley.", "The sums count the calculated bands' states within 1.2 eV of the band edges, with BoltzTraP2's limit on the Fermi function's argument (fd._FD_XMAX) set to 60. For the second set, our script finds the mean squared velocity at each energy in bins of 0.005 meV, on up to eight randomly shifted k-meshes.", "BoltzTraP2 interpolated the bands from 651 k-points that symmetry leaves distinct, and misses further points near the edges by about 1 meV. The crystal's lattice planes lie up to 9.6 Å apart, so each k-point near a band edge was put on a line of 12 across the zone, at right angles to those planes. As a check, the sums were repeated with lines of half as many, and with a Fourier series that is smoother from one line to the next, each time with other random shifts. That changes the given tables of Seebeck coefficients and conductivities by 5% or less, with a coefficient's size taken as at least 86 μV/K and at most 500.", "The undoped values hang on the gap, and the coefficient above all on the assumption that electrons and holes have the same relaxation time. At 900 K the two sets disagree even in its sign, so the bands alone don't settle it. At 900 K they hold only for a perfect crystal, since a real one's defects can outnumber so few carriers. At 300 and 600 K so few carriers cross the gap that they aren't given.", "The highest power factor is sought among the dopings of 10¹⁷ to 10²¹ per cm³ that give the coefficient the carriers' own sign, and leave the Fermi level within 0.5 eV of the gap. At 300, 600 and 900 K it is still rising at one of those limits. At 300 K its coefficient is under 100 μV/K in size, so the carriers' own conduction of heat would leave a poor thermoelectric."]}, "run_times": {"this_property": ["r²SCAN+SOC single point with band energies, 5 runs (20 atoms, 24 k-points): from 35 s (bands at 26 k-points) to 4.0 min (bands at 180 k-points) on 16 vCPUs, summing to 12 min.", "BoltzTraP2, band interpolation and Boltzmann transport, 3 runs (20 atoms, 20 bands): from 17 s (568 irreducible k-points) to 23 s (651 irreducible k-points) on 4 vCPUs (AMD EPYC), summing to 57 s.", "BoltzTraP2, band interpolation and search for valleys (20 atoms, 20 bands, 297 irreducible k-points): 2 s on 4 vCPUs (AMD EPYC).", "Together these used 3.2 vCPU-hours."]}}